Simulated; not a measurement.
{"defect": "a vacancy of O", "passivant": "Cl", "place": "0.0 Å into the amorphous Al₂O₃ from interface 1, orthorhombic Hf₀.₅Zr₀.₅O₂(100) under amorphous Al₂O₃", "stack": "orthorhombic Hf₀.₅Zr₀.₅O₂(100) on amorphous Al₂O₃", "series": ["the passivants of one O vacancy (at O149, a vacancy of O) in a stack of orthorhombic Hf₀.₅Zr₀.₅O₂(100) on amorphous Al₂O₃, by the passivant"], "model": "The clean cell has 285 atoms and is 11.3 × 11.3 Å in the plane. It repeats 13 Å of orthorhombic Hf₀.₅Zr₀.₅O₂ and 11 Å of amorphous Al₂O₃, with no vacuum. The periodic stack has 13 Å of orthorhombic Hf₀.₅Zr₀.₅O₂(100), at its own lattice, and 11 Å of amorphous Al₂O₃, with two abrupt interfaces and no hydrogen. The crystal's longest axis is normal to the interfaces, so it is polarised along them, and not across them. The glass was melted and quenched between the crystal's faces, with springs to keep the crystal whole, on the learned potential NEP89, and then annealed on the learned potential PET-MAD, while a restraint kept the layers from polarising along the normal. This one was chosen from 8 that r²SCAN relaxed, by their energies, gaps, built-in fields and odd coordinations. It was made with Hf, of which Zr then replaced half, in an ordered pattern. r²SCAN aged it by keeping whichever of 322 local disturbances lowered it, and relaxed its atoms and its period. The disorder of so small a cell leaves a built-in field of about 0.3 V/nm in the orthorhombic Hf₀.₅Zr₀.₅O₂, in r²SCAN. It is one model of many possible local structures.", "method": "Plane-wave PAW DFT in our DFT code, with waves that fade out about a cutoff of 510 eV and end at 561, the one k-point (¼, ¼, ¼) and 0.01 eV of Gaussian smearing. The meta-GGA r²SCAN and the screened hybrid HSE06 each relaxed all the atoms, at a fixed lattice. The learned potential PET-MAD, which knows no charge, relaxed 48 starts of the bare defect and 40 with the passivant, and proposed their forms. Rough neutral single points, and then the relaxed states' orbitals, suggested which charges could be stable with the Fermi level between about 0.0 and 5.8 eV on HSE06's scale below. No charge past ±4 was tried, nor past ±2 in a cell that differs from the clean one only by an O atom or an added H. r²SCAN relaxed the likeliest forms, and any that were built by rule, with the charge +2, +1, 0, −1 or −2 when bare and +3, +2, +1, 0, −1, −2 or −3 with the passivant. In each charge that the bare defect or the passivated one held, it also relaxed any new form among the lowest two that another learned potential found from those forms and 32 or more distortions. For the bare and the passivated defect that search had two rounds, whose starts and forms are counted together, repeats included. The second had more and other distortions, and handed up to twice as many forms to r²SCAN. HSE06 relaxed the lowest of them, and further starts. Each charge's lowest state was then solved again with a free spin and a search for lower electronic states. A charge counts only if it stays at the defect, and its periodic images are removed by this study's own solution of Komsa and Pasquarello's model for layered dielectrics. The single points are only of the charges that HSE06 holds. So small a cell can't show a shallow level. A layer's band edges are calculated apart, in the same functional on a k-mesh, and lined up by the potential at its inner atoms. They are the bulk material's, and lack a thin layer's confinement, though a monolayer's are those of the lone sheet. A crystal's have r²SCAN's shift from spin–orbit coupling, which nothing else has, and a glass's lie in the tails of its bands. No energy has vibrations or temperature.", "known_errors": "Against 10 measured activation energies of H₂'s reaction with dangling bonds and of the H's loss, with zero-point terms, HSE06 was 0.35 eV off on average (16% of their size). That missed our marks, but beat predicting no change between like cases. The others' mean misses were: HISS 0.36 eV (17%), r²SCAN 0.39 eV (18%). At the Si and Ge of a channel, its barriers counted from H₂ in the gas were on average 0.33 eV too low (21%), and its energies to free an H atom 0.48 eV too high (18%). Some of the measured barriers count from H₂ dissolved in the oxide, which could move that first error by 0.1 eV (6%) either way. Those are all in Si, SiGe, SiC or SiO₂, and no other material's, passivant's or step's energy was checked. r²SCAN's anharmonic X–H stretches were on average 2.6% from 12 measured ones, some of them on free surfaces. That failed our check, as it did no better between like cases than predicting no change. Against 10 measured levels of dangling bonds at Si and SiC under SiO₂, HSE06 was 0.58 eV off on average (28% of the gap). That failed our check, as it did no better between like cases than predicting no change. On Si its +1/0 levels were on average 0.31 eV too low (28%), and its 0/−1 levels 0.13 eV too high (12%). On SiC those of a C adatom over a second-layer C, which may not be the measured centre, were 2.01 eV too high (62%). Against 46 measured levels of main-group defects in bulk crystals, placed in the middle of such stacks' channels, HSE06 gave a value for 43, and was 0.13 eV off on average (7% of the gap). That missed our marks, but beat predicting no change between like cases. Against 24 measured levels of transition metals placed likewise, HSE06 was 0.18 eV off on average (13% of the gap). That passed our check. Against 9 measured levels in insulators, which are less surely assigned, HSE06 gave a value for 7, and was 0.54 eV off on average (8% of the insulator's calculated gap), mostly too low. That missed our marks, but beat predicting no change between like cases. Against 36 measured valence offsets at insulators, HSE06 was 0.73 eV off on average (36% of their size), mostly too low. That missed our marks, but beat predicting no change between like cases. HSE06's isotropic hyperfine couplings were a median of 22% from 9 measured ones. That missed our marks, but beat predicting no change between like cases. A 4×4 k-mesh moved r²SCAN's formation energies of seven defects by up to 0.03 eV (about 1%) in a stack on Si that is 12 Å wide, and a Si vacancy's by 0.18 eV (about 5%) in one of 11 Å. The search for forms had one round unless the method says two, and it can miss a lower one, above all in a glass. After one round, a harder search put some charge over 0.1 eV lower in r²SCAN in 18 of 70 random defects, by 0.55 eV on average (19% of those formation energies) and up to 1.3. After two, a third round did so in 8 of 50 others, by 0.47 eV on average (23% of those formation energies) and up to 1.0. A state with fewer than two unpaired electrons had our DFT code's light search for lower electronic states, and its standard one lowered none of 180 such states. In 139 defects, VASP's r²SCAN levels on the same structures differed by 0.02 eV on average (0.8% of the first layer's HSE06 gap). In 73 cases drawn at random, a wider search from another seed found a passivated form over 0.1 eV lower in r²SCAN for 21, by up to 3.44 eV (74% of its binding energy). In 69 cases, VASP's r²SCAN binding energy on the same structures differed by 0.03 eV on average (0.5%).", "notes": ["No binding energy is given at the valence edge in HSE06 and HISS. There the passivated cell alone has put two holes into a further bond between the stack's own O atoms, as the oxides of Hf and In can by themselves, so that gain would pass for the passivant's doing. The two cells' effects on the gap may differ for the same reason.", "In HSE06 the valence band of amorphous Al₂O₃ reaches into the gap of orthorhombic Hf₀.₅Zr₀.₅O₂, to 0.33 eV, so a level or a Fermi level under that lies in that band.", "At a level outside the gap of orthorhombic Hf₀.₅Zr₀.₅O₂, one of the two charges would in time give its carrier to those bands. It stays at the defect here, since this thin cell's gap is wider or its own atoms hold it.", "Bare: In r²SCAN the search found a lower electronic state for charge −2, whose energy is given without a relaxation of its own.", "Bare: No vacancy was annealed. An ionic glass can close up around an ionised one, so charge +2 may reach lower forms, which would raise its levels. In two bulk cells of amorphous IGZO, anneals gained 0.5 to 0.9 eV, though much of that may have been the glass's own ageing.", "Bare: A level within about 1 eV of an edge of amorphous Al₂O₃ may be that of a carrier which the glass traps by itself, beside the defect.", "With the passivant: In charge 0 and −1 the atoms ended in different forms in HSE06 and r²SCAN, so part of their difference is one of structure.", "With the passivant: In HSE06's charge +3 the stack's own anions have bonded to each other (O211–O237), which takes two holes. A level that makes such a bond may be the stack's own, and the search reaches it beside only some defects."], "conventions": "Edges, levels and orbitals count from each functional's own valence edge of orthorhombic Hf₀.₅Zr₀.₅O₂, where that layer comes nearest to the bare defect. A built-in field makes that edge vary with depth, which moves any energy that changes the charge. A binding energy is what it takes to remove the passivant, and a reaction energy is negative where passivation gives energy off. An energy at an edge or at mid-gap has the Fermi level there in orthorhombic Hf₀.₅Zr₀.₅O₂, and each defect in its lowest held charge. Atoms keep their numbers in the clean stack, added ones follow those, and z runs across the layers. Each near atom is at its periodic image nearest the defect, so a bond may cross the cell's edge. An IAO charge is an atom's charge in our DFT code's intrinsic atomic orbitals.", "band_edges_eV": {"HSE06": {"orthorhombic Hf₀.₅Zr₀.₅O₂": {"valence": 0.0, "conduction": 5.57}, "amorphous Al₂O₃": {"valence": 0.33, "conduction": 5.77}}, "HISS": {"orthorhombic Hf₀.₅Zr₀.₅O₂": {"valence": 0.0, "conduction": 6.44}, "amorphous Al₂O₃": {"valence": 0.33, "conduction": 6.84}}, "TASK": {"orthorhombic Hf₀.₅Zr₀.₅O₂": {"valence": 0.0, "conduction": 5.2}, "amorphous Al₂O₃": {"valence": 0.44, "conduction": 6.56}}, "r²SCAN": {"orthorhombic Hf₀.₅Zr₀.₅O₂": {"valence": 0.0, "conduction": 4.45}, "amorphous Al₂O₃": {"valence": 0.42, "conduction": 4.79}}, "G₀W₀ from HSE06, in the bulk crystal, on HSE06's scale, with no like correction to the defect's levels": {"known_error": "G₀W₀'s edges aren't shown to be better than the hybrids'. It has no vertex terms or vibrations, its gap of Si is 1.41 eV, or 26% over the 1.12 measured at room temperature, and a start from r²SCAN made seven crystals' gaps 6 to 15% narrower.", "orthorhombic Hf₀.₅Zr₀.₅O₂": {"valence": -0.77, "conduction": 5.62}}}, "binding_energy_eV": {"against a free Cl atom": {"with both in charge +1": {"HSE06": 2.87, "HISS": 2.96, "r²SCAN": 3.03}, "with both in charge 0": {"HSE06": 2.14, "HISS": 2.35, "r²SCAN": 2.36}, "with both in charge −1": {"HSE06": 2.32, "HISS": 2.28, "r²SCAN": 2.55}, "with both in charge −2": {"HSE06": 2.5, "HISS": 2.65, "r²SCAN": 2.74}, "at mid-gap": {"HSE06": 1.43, "HISS": 1.3, "r²SCAN": 1.85}, "at the conduction edge": {"HSE06": 2.34, "HISS": 2.52, "r²SCAN": 2.5}}}, "reaction_energy_at_mid-gap_eV": {"exchanging atoms with Cl₂ molecules": {"HSE06": -0.13, "HISS": -0.1, "r²SCAN": -0.55}, "from HCl, giving off 1/2 H₂": {"HSE06": 0.85, "HISS": 0.92, "r²SCAN": 0.41}}, "effect on the gap of orthorhombic Hf₀.₅Zr₀.₅O₂": {"bare, it has a deep level in the gap; with the passivant, it has a deep level in the gap": ["HSE06", "HISS", "TASK", "r²SCAN"]}, "lowest_held_charges_as_the_Fermi_level_rises_through_that_gap": {"bare": {"HSE06": ["+2", "+1", "0", "−1"], "HISS": ["+2", "+1", "0", "−1"], "TASK": ["+2", "+1", "0", "−1"], "r²SCAN": ["+2", "+1", "0"]}, "passivated": {"HSE06": ["+3", "+2", "+1", "−1", "−2"], "HISS": ["+3", "+2", "+1", "0", "−1", "−2"], "TASK": ["+2", "+1", "−1", "−2"], "r²SCAN": ["+2", "+1", "−1"]}}, "charge_transition_levels_eV": {"bare": {"+2/+1": {"HSE06": 4.23, "HISS": 4.88, "TASK": 3.91, "r²SCAN": 3.41}, "+1/0": {"HSE06": 4.49, "HISS": 5.24, "TASK": 4.13, "r²SCAN": 3.74}, "0/−1": {"HSE06": 5.29, "HISS": 6.0, "TASK": 4.94, "r²SCAN": 4.5}, "−1/−2": {"HSE06": 5.73, "HISS": 6.57, "TASK": 5.23, "r²SCAN": 4.91}}, "passivated": {"+3/+2": {"HSE06": 0.59, "HISS": 1.04, "TASK": -0.35}, "+2/+1": {"HSE06": 1.41, "HISS": 1.99, "TASK": 0.59, "r²SCAN": 0.68}, "+1/0, which are never the lowest together in HSE06": {"HSE06": 5.22, "HISS": 5.85, "TASK": 5.16, "r²SCAN": 4.41}, "+1/−1": {"HSE06": 5.17, "HISS": 5.97, "TASK": 4.84, "r²SCAN": 4.36}, "0/−1, which are never the lowest together in HSE06": {"HSE06": 5.11, "HISS": 6.08, "TASK": 4.52, "r²SCAN": 4.32}, "−1/−2": {"HSE06": 5.55, "HISS": 6.2, "TASK": 5.13, "r²SCAN": 4.72}, "−2/−3": {"HSE06": 5.84, "HISS": 6.67, "TASK": 5.6}}}, "agreement_of_the_functionals": {"spread_of_the_binding_energy_at_mid-gap": "0.55 eV, or 38% of HSE06's binding energy", "all_give_the_reaction_with_the_elements_one_sign": true}, "bare_at_mid-gap_in_HSE06": [{"charge": "+2", "net_spin_moment_mu_B": 0, "atoms": [{"atom": "Al161", "bonds_angstrom": {"O238": 1.749, "O141": 1.793, "O271": 1.794, "O211": 1.832}, "bond_angles_degrees": [85.4, 101.5, 101.8, 106.0, 114.9, 135.3], "iao_charge": 1.34, "iao_charge_in_the_clean_stack": 1.31}, {"atom": "Hf49", "bonds_angstrom": {"O125": 2.008, "O115": 2.057, "O141": 2.07, "O139": 2.171, "O107": 2.19, "O265": 2.217}, "iao_charge": 1.65, "iao_charge_in_the_clean_stack": 1.6}, {"atom": "Al180", "bonds_angstrom": {"O253": 1.79, "O211": 1.809, "O265": 1.845, "O237": 1.845, "O137": 1.86}, "iao_charge": 1.23, "iao_charge_in_the_clean_stack": 1.2}, {"atom": "Zr42", "bonds_angstrom": {"O131": 2.012, "O130": 2.015, "O94": 2.076, "O114": 2.13, "O227": 2.14, "O107": 2.241}, "iao_charge": 1.6, "iao_charge_in_the_clean_stack": 1.64}, {"atom": "Hf48", "bonds_angstrom": {"O128": 1.951, "O145": 2.021, "O114": 2.056, "O138": 2.125, "O260": 2.356, "O108": 2.475}, "iao_charge": 1.67, "iao_charge_in_the_clean_stack": 1.69}, {"atom": "O131", "bonds_angstrom": {"Al157": 1.752, "Zr42": 2.012}, "bond_angles_degrees": [125.8], "iao_charge": -0.85, "iao_charge_in_the_clean_stack": -0.84}], "distances_across_the_defect_angstrom": {"Al161–Al180": 3.05, "Al161–Hf49": 3.31, "Hf49–Zr42": 3.59, "Hf49–Al180": 3.68, "Al180–Zr42": 4.07, "Al161–Zr42": 4.46}, "new_bonds_angstrom": {"Al153–O255": 2.24}, "broken_bonds_angstrom": {"Hf48–O131": 3.66}, "largest_move_of_a_host_atom_angstrom": {"within 5 Å": 1.45, "beyond": 0.22}, "localised_orbitals": [{"eV": 5.28, "spin": "both", "filling": 0.0, "share_on_the_near_atoms": 0.4, "largest_shares": {"Hf49": 0.18, "Zr44": 0.12, "Zr42": 0.07, "Zr33": 0.06}}], "included_correction_for_periodic_images_eV": 0.2}], "passivated_in_HSE06": [{"charge": "+3", "net_spin_moment_mu_B": 0, "atoms": [{"atom": "Cl286", "bonds_angstrom": {"Al180": 2.276, "Al157": 2.542, "Al161": 2.609, "Zr42": 2.67, "Hf49": 2.684}, "iao_charge": -0.07}, {"atom": "Hf50", "bonds_angstrom": {"O122": 1.944, "O143": 1.961, "O235": 2.024, "O119": 2.031, "O104": 2.298, "O100": 2.641}, "iao_charge": 1.58, "iao_charge_in_the_clean_stack": 1.59}, {"atom": "O140", "bonds_angstrom": {"Al154": 1.753, "Al196": 1.847, "Al167": 1.909}, "bond_angles_degrees": [95.4, 126.8, 126.9], "iao_charge": -0.9, "iao_charge_in_the_clean_stack": -0.88}, {"atom": "Al151", "bonds_angstrom": {"O224": 1.72, "O208": 1.753, "O234": 1.794, "O285": 1.857}, "bond_angles_degrees": [83.4, 99.8, 113.0, 114.4, 117.3, 123.9], "iao_charge": 1.35, "iao_charge_in_the_clean_stack": 1.32}, {"atom": "O230", "bonds_angstrom": {"Al171": 1.728, "Al152": 1.914, "Al185": 1.933}, "bond_angles_degrees": [96.0, 120.8, 123.6], "iao_charge": -0.89, "iao_charge_in_the_clean_stack": -0.89}, {"atom": "Al161", "bonds_angstrom": {"O141": 1.734, "O271": 1.769, "O238": 1.777, "O262": 1.801, "Cl286": 2.609}, "iao_charge": 1.31, "iao_charge_in_the_clean_stack": 1.31}, {"atom": "O211", "bonds_angstrom": {"O237": 1.489, "Al180": 1.887, "Al179": 1.99}, "bond_angles_degrees": [70.4, 119.5, 150.0], "iao_charge": -0.4, "iao_charge_in_the_clean_stack": -0.9}, {"atom": "Al204", "bonds_angstrom": {"O244": 1.797, "O257": 1.913, "O226": 1.914, "O269": 1.941, "O205": 2.097}, "iao_charge": 1.34, "iao_charge_in_the_clean_stack": 1.3}], "new_bonds_angstrom": {"Zr42–Cl286": 2.67, "Hf49–Cl286": 2.68, "Al153–O255": 2.1, "Al157–Cl286": 2.54, "Al161–O262": 1.8, "Al161–Cl286": 2.61, "Al179–O214": 1.87, "Al180–Cl286": 2.28, "Al185–O230": 1.93, "Al190–O263": 2.14, "O211–O237": 1.49}, "broken_bonds_angstrom": {"Hf50–O140": 3.02, "Al151–O230": 2.5, "Al161–O211": 4.34, "Al204–O214": 2.94}, "largest_move_of_a_host_atom_angstrom": {"within 5 Å": 1.45, "beyond": 0.81}, "included_correction_for_periodic_images_eV": 0.47}, {"charge": "+2", "net_spin_moment_mu_B": 1, "atoms": [{"atom": "Cl286", "bonds_angstrom": {"Al180": 2.412, "Al157": 2.572, "Al161": 2.624, "Hf49": 2.64, "Zr42": 2.669}, "iao_charge": -0.09}, {"atom": "O211", "bonds_angstrom": {"Al179": 1.839, "Al180": 1.88}, "bond_angles_degrees": [145.5], "iao_charge": -0.49, "iao_charge_in_the_clean_stack": -0.9}, {"atom": "Hf50", "bonds_angstrom": {"O122": 1.946, "O143": 1.955, "O235": 2.025, "O119": 2.03, "O104": 2.319, "O100": 2.658}, "iao_charge": 1.58, "iao_charge_in_the_clean_stack": 1.59}, {"atom": "O140", "bonds_angstrom": {"Al154": 1.747, "Al196": 1.854, "Al167": 1.903}, "bond_angles_degrees": [95.4, 125.3, 125.7], "iao_charge": -0.9, "iao_charge_in_the_clean_stack": -0.88}, {"atom": "Al151", "bonds_angstrom": {"O224": 1.717, "O208": 1.756, "O234": 1.792, "O285": 1.848}, "bond_angles_degrees": [83.3, 100.0, 113.3, 113.9, 116.7, 124.5], "iao_charge": 1.35, "iao_charge_in_the_clean_stack": 1.32}, {"atom": "O230", "bonds_angstrom": {"Al171": 1.732, "Al152": 1.931, "Al185": 1.933}, "bond_angles_degrees": [96.6, 120.0, 123.2], "iao_charge": -0.89, "iao_charge_in_the_clean_stack": -0.89}, {"atom": "Al161", "bonds_angstrom": {"O141": 1.73, "O271": 1.763, "O238": 1.779, "O262": 1.805, "Cl286": 2.624}, "iao_charge": 1.31, "iao_charge_in_the_clean_stack": 1.31}, {"atom": "Al204", "bonds_angstrom": {"O244": 1.796, "O226": 1.897, "O257": 1.937, "O269": 1.987, "O205": 2.013}, "iao_charge": 1.34, "iao_charge_in_the_clean_stack": 1.3}], "new_bonds_angstrom": {"Zr42–Cl286": 2.67, "Hf49–Cl286": 2.64, "Al153–O255": 2.09, "Al157–Cl286": 2.57, "Al161–O262": 1.81, "Al161–Cl286": 2.62, "Al179–O214": 1.9, "Al180–Cl286": 2.41, "Al185–O230": 1.93}, "broken_bonds_angstrom": {"Hf50–O140": 2.98, "Al151–O230": 2.52, "Al161–O211": 3.94, "Al204–O214": 2.9}, "largest_move_of_a_host_atom_angstrom": {"within 5 Å": 1.41, "beyond": 0.79}, "hirshfeld_spins": {"O211": 0.77, "O237": 0.14}, "hyperfine_couplings_MHz": [{"atom": "O211", "isotope": "O-17", "isotropic": -50.9, "principal_values": [-309.3, 77.9, 78.6]}, {"atom": "O237", "isotope": "O-17", "isotropic": -40.9, "principal_values": [-92.6, -15.1, -15.0]}, {"atom": "Al179", "isotope": "Al-27", "isotropic": -26.6, "principal_values": [-27.8, -27.7, -24.2]}, {"atom": "Al180", "isotope": "Al-27", "isotropic": -25.7, "principal_values": [-27.3, -27.2, -22.8]}], "localised_orbitals": [{"eV": 2.8, "spin": "down", "filling": 0.0, "share_on_the_near_atoms": 0.76, "largest_shares": {"O211": 0.74, "O237": 0.14}}], "included_correction_for_periodic_images_eV": 0.17}, {"charge": "+1", "net_spin_moment_mu_B": 0, "atoms": [{"atom": "Cl286", "bonds_angstrom": {"Al180": 2.41, "Al161": 2.414, "Zr42": 2.493, "Hf49": 2.551}, "bond_angles_degrees": [78.0, 85.6, 100.3, 100.3, 130.4, 148.2], "iao_charge": -0.04}], "new_bonds_angstrom": {"Zr42–Cl286": 2.49, "Hf49–Cl286": 2.55, "Al153–O255": 2.17, "Al161–Cl286": 2.41, "Al180–Cl286": 2.41}, "largest_move_of_a_host_atom_angstrom": {"within 5 Å": 0.34, "beyond": 0.19}, "included_correction_for_periodic_images_eV": 0.05, "near_atoms_angstrom": {"Cl286": [0.15, 0.21, 0.11], "Al180": [0.39, -2.04, 0.93], "Hf49": [-2.09, 0.01, -1.1], "Al161": [-1.17, 0.26, 2.13], "O265": [-1.39, -1.99, 0.38], "O141": [-2.34, 0.75, 0.84], "Zr42": [1.47, 1.46, -1.59], "O253": [2.15, -1.44, 0.83], "O130": [1.61, -0.59, -2.11], "O211": [-0.07, -1.17, 2.46], "O107": [-0.46, 0.84, -2.62], "O131": [0.94, 2.72, 0.07], "Al157": [1.12, 2.09, 1.73], "O137": [0.69, -2.77, -0.73], "O271": [-0.25, 1.69, 2.73], "O115": [-1.68, -1.46, -2.42], "O283": [2.46, 0.95, 2.15]}}, {"charge": "0", "net_spin_moment_mu_B": 1, "atoms": [{"atom": "Cl286", "bonds_angstrom": {"Al180": 2.372, "Al161": 2.386, "Zr42": 2.51, "Hf49": 2.541}, "bond_angles_degrees": [80.8, 91.0, 99.1, 115.0, 128.8, 137.7], "iao_charge": -0.03}, {"atom": "Zr42", "bonds_angstrom": {"O130": 2.113, "O94": 2.121, "O131": 2.178, "O114": 2.199, "O227": 2.265, "O107": 2.354, "Cl286": 2.51}, "iao_charge": 1.22, "iao_charge_in_the_clean_stack": 1.64}, {"atom": "Hf49", "bonds_angstrom": {"O125": 1.947, "O115": 2.009, "O139": 2.108, "O141": 2.148, "O107": 2.277, "Cl286": 2.541, "O95": 2.616}, "iao_charge": 1.52, "iao_charge_in_the_clean_stack": 1.6}, {"atom": "O265", "bonds_angstrom": {"Al180": 1.851, "Al188": 1.93, "Al155": 2.006, "Zr43": 2.296}, "bond_angles_degrees": [89.2, 98.2, 98.5, 100.6, 107.1, 156.6], "iao_charge": -0.87, "iao_charge_in_the_clean_stack": -0.85}], "new_bonds_angstrom": {"Zr42–Cl286": 2.51, "Hf49–O95": 2.62, "Hf49–Cl286": 2.54, "Al153–O255": 2.17, "Al155–O265": 2.01, "Al161–Cl286": 2.39, "Al180–Cl286": 2.37}, "broken_bonds_angstrom": {"Hf49–O265": 3.53}, "largest_move_of_a_host_atom_angstrom": {"within 5 Å": 0.95, "beyond": 0.34}, "hirshfeld_spins": {"Zr42": 0.58}, "hyperfine_couplings_MHz": [{"atom": "Zr42", "isotope": "Zr-91", "isotropic": 108.0, "principal_values": [78.1, 102.7, 143.1]}, {"atom": "Hf48", "isotope": "Hf-177", "isotropic": 24.7, "principal_values": [24.4, 24.6, 25.0]}, {"atom": "Cl286", "isotope": "Cl-35", "isotropic": -8.0, "principal_values": [-10.5, -8.1, -5.3]}, {"atom": "Zr33", "isotope": "Zr-91", "isotropic": 6.3, "principal_values": [4.5, 6.0, 8.3]}], "localised_orbitals": [{"eV": 4.69, "spin": "up", "filling": 1.0, "share_on_the_near_atoms": 0.69, "largest_shares": {"Zr42": 0.51}}], "included_correction_for_periodic_images_eV": 0.0}, {"charge": "−1", "net_spin_moment_mu_B": 0, "atoms": [{"atom": "Cl286", "bonds_angstrom": {"Al180": 2.399, "Al161": 2.434, "Al157": 2.529, "Zr42": 2.546, "Hf49": 2.708}, "iao_charge": -0.07}, {"atom": "Al200", "bonds_angstrom": {"O227": 1.816, "O254": 1.854, "O283": 1.863, "O261": 1.919, "O217": 1.947}, "iao_charge": 1.25, "iao_charge_in_the_clean_stack": 1.26}, {"atom": "O253", "bonds_angstrom": {"Al180": 1.806, "Al192": 1.892, "Hf47": 2.139}, "bond_angles_degrees": [93.5, 98.7, 99.7], "iao_charge": -0.9, "iao_charge_in_the_clean_stack": -0.86}], "new_bonds_angstrom": {"Zr31–O130": 2.51, "Zr42–Cl286": 2.55, "Hf46–O94": 2.54, "Hf49–Cl286": 2.71, "Al157–Cl286": 2.53, "Al161–Cl286": 2.43, "Al180–Cl286": 2.4, "Al192–O253": 1.89, "Al200–O254": 1.85}, "broken_bonds_angstrom": {"Al200–O253": 2.97}, "largest_move_of_a_host_atom_angstrom": {"within 5 Å": 0.74, "beyond": 0.32}, "localised_orbitals": [{"eV": 4.2, "spin": "both", "filling": 1.0, "share_on_the_near_atoms": 0.31, "largest_shares": {"Zr42": 0.17, "Zr31": 0.13, "Hf38": 0.13, "Zr33": 0.1}}], "included_correction_for_periodic_images_eV": 0.01}, {"charge": "−2", "net_spin_moment_mu_B": 1, "atoms": [{"atom": "Cl286", "bonds_angstrom": {"Al180": 2.319, "Al161": 2.375, "Zr42": 2.498, "Hf49": 2.516}, "bond_angles_degrees": [82.7, 85.6, 92.6, 123.5, 132.5, 137.5], "iao_charge": -0.01}, {"atom": "Zr42", "bonds_angstrom": {"O94": 2.088, "O131": 2.155, "O114": 2.168, "O130": 2.176, "O227": 2.192, "O107": 2.227, "Cl286": 2.498}, "iao_charge": 1.3, "iao_charge_in_the_clean_stack": 1.64}, {"atom": "Hf49", "bonds_angstrom": {"O125": 2.01, "O115": 2.131, "O107": 2.143, "O141": 2.205, "Cl286": 2.516, "O139": 2.732}, "iao_charge": 1.07, "iao_charge_in_the_clean_stack": 1.6}, {"atom": "O265", "bonds_angstrom": {"Al180": 1.864, "Al188": 1.974, "Al155": 1.981, "Zr43": 2.273}, "bond_angles_degrees": [89.6, 98.3, 99.1, 99.6, 109.7, 156.2], "iao_charge": -0.87, "iao_charge_in_the_clean_stack": -0.85}], "new_bonds_angstrom": {"Zr42–Cl286": 2.5, "Zr45–O125": 2.57, "Hf49–Cl286": 2.52, "Al155–O265": 1.98, "Al161–Cl286": 2.37, "Al180–Cl286": 2.32}, "broken_bonds_angstrom": {"Hf49–O265": 3.85}, "largest_move_of_a_host_atom_angstrom": {"within 5 Å": 0.94, "beyond": 0.28}, "hirshfeld_spins": {"Zr42": 0.39, "Hf49": 0.28, "Cl286": 0.08}, "hyperfine_couplings_MHz": [{"atom": "Zr42", "isotope": "Zr-91", "isotropic": 51.6, "principal_values": [35.1, 43.8, 75.9]}, {"atom": "Hf49", "isotope": "Hf-177", "isotropic": 19.4, "principal_values": [9.9, 16.1, 32.3]}, {"atom": "O107", "isotope": "O-17", "isotropic": -6.9, "principal_values": [-14.3, -3.8, -2.5]}, {"atom": "Cl286", "isotope": "Cl-35", "isotropic": -7.0, "principal_values": [-11.3, -8.7, -0.9]}], "localised_orbitals": [{"eV": 4.15, "spin": "up", "filling": 1.0, "share_on_the_near_atoms": 0.36, "largest_shares": {"Hf49": 0.26, "Zr44": 0.21, "Zr33": 0.14, "O107": 0.06}}, {"eV": 4.25, "spin": "down", "filling": 1.0, "share_on_the_near_atoms": 0.32, "largest_shares": {"Hf49": 0.24, "Zr44": 0.23, "Zr33": 0.16, "O125": 0.07}}, {"eV": 4.88, "spin": "up", "filling": 1.0, "share_on_the_near_atoms": 0.8, "largest_shares": {"Zr42": 0.32, "Hf49": 0.22, "Cl286": 0.09, "O107": 0.06}}], "included_correction_for_periodic_images_eV": 0.22}, {"charge": "−3", "net_spin_moment_mu_B": 0, "atoms": [{"atom": "Cl286", "bonds_angstrom": {"Al180": 2.319, "Al161": 2.369, "Zr42": 2.479, "Hf49": 2.489}, "bond_angles_degrees": [80.6, 82.3, 93.3, 124.6, 134.3, 138.6], "iao_charge": 0.02}, {"atom": "Hf48", "bonds_angstrom": {"O114": 2.07, "O138": 2.076, "O128": 2.123, "O145": 2.131, "O131": 2.195, "O260": 2.455}, "iao_charge": 1.54, "iao_charge_in_the_clean_stack": 1.69}, {"atom": "O108", "bonds_angstrom": {"Zr32": 2.015, "Hf37": 2.026, "Zr41": 2.073}, "bond_angles_degrees": [110.0, 114.4, 118.3], "iao_charge": -0.73, "iao_charge_in_the_clean_stack": -0.77}, {"atom": "Hf49", "bonds_angstrom": {"O125": 2.042, "O107": 2.12, "O115": 2.186, "O141": 2.248, "Cl286": 2.489}, "iao_charge": 0.94, "iao_charge_in_the_clean_stack": 1.6}, {"atom": "O139", "bonds_angstrom": {"Al170": 1.884, "Al188": 1.899, "Zr45": 2.04}, "bond_angles_degrees": [100.3, 100.3, 140.3], "iao_charge": -0.85, "iao_charge_in_the_clean_stack": -0.82}, {"atom": "O265", "bonds_angstrom": {"Al180": 1.87, "Al155": 1.977, "Al188": 1.978, "Zr43": 2.274}, "bond_angles_degrees": [89.8, 97.8, 99.3, 99.5, 109.1, 156.6], "iao_charge": -0.87, "iao_charge_in_the_clean_stack": -0.85}], "new_bonds_angstrom": {"Zr42–Cl286": 2.48, "Zr45–O125": 2.61, "Hf49–Cl286": 2.49, "O131–Al165": 2.28, "Al155–O265": 1.98, "Al161–Cl286": 2.37, "Al180–Cl286": 2.32}, "broken_bonds_angstrom": {"Hf48–O108": 3.07, "Hf49–O139": 2.97, "Hf49–O265": 3.93}, "largest_move_of_a_host_atom_angstrom": {"within 5 Å": 0.93, "beyond": 0.3}, "localised_orbitals": [{"eV": 4.35, "spin": "both", "filling": 1.0, "share_on_the_near_atoms": 0.32, "largest_shares": {"Hf49": 0.24, "Zr44": 0.2, "Zr33": 0.14, "O96": 0.06}}, {"eV": 5.24, "spin": "both", "filling": 1.0, "share_on_the_near_atoms": 0.72, "largest_shares": {"Zr42": 0.27, "Hf49": 0.23, "Cl286": 0.08, "Hf48": 0.06}}], "included_correction_for_periodic_images_eV": 0.45}], "higher_forms_with_the_passivant": {"charge +2": {"r²SCAN": [{"eV_higher": 0.88, "net_spin_moment_mu_B": 1, "new_bonds_angstrom": {"Zr42–Cl286": 2.52, "Hf49–Cl286": 2.55, "Al153–O255": 2.1, "Al161–Cl286": 2.42, "Al179–O214": 2.04, "Al180–Cl286": 2.39, "Al185–O230": 1.95}, "broken_bonds_angstrom": {"Al151–O230": 2.49, "Al204–O214": 2.85}}]}, "charge +1": {"HSE06": [{"eV_higher": 0.04, "net_spin_moment_mu_B": 0, "new_bonds_angstrom": {"Zr42–Cl286": 2.56, "Hf49–O95": 2.56, "Hf49–Cl286": 2.56, "Al153–O255": 2.14, "Al155–O265": 2.02, "Al161–Cl286": 2.4, "Al180–Cl286": 2.39}, "broken_bonds_angstrom": {"Hf49–O265": 3.52}}], "r²SCAN": [{"eV_higher": 0.07, "net_spin_moment_mu_B": 0, "new_bonds_angstrom": {"Zr42–Cl286": 2.56, "Hf49–O95": 2.67, "Hf49–Cl286": 2.54, "Al153–O255": 2.15, "Al155–O265": 2.03, "Al161–Cl286": 2.4, "Al180–Cl286": 2.39}, "broken_bonds_angstrom": {"Hf49–O265": 3.5}}, {"eV_higher": 0.15, "net_spin_moment_mu_B": 0, "new_bonds_angstrom": {"Zr42–Cl286": 2.5, "Hf49–Cl286": 2.65, "Al157–Cl286": 2.61, "Al161–Cl286": 2.41, "Al180–Cl286": 2.42, "Al192–O253": 1.93, "Al200–O254": 1.9}, "broken_bonds_angstrom": {"Al200–O253": 2.91}}, {"eV_higher": 0.25, "net_spin_moment_mu_B": 0, "new_bonds_angstrom": {"Zr42–Cl286": 2.58, "Hf49–Cl286": 2.57, "Al153–O255": 2.16, "Al157–Cl286": 2.59, "Al158–O238": 2.17, "Al161–O262": 1.81, "Al161–Cl286": 2.6, "Al180–Cl286": 2.47}, "broken_bonds_angstrom": {"Hf50–O140": 3.12, "Al161–O211": 3.42}}, {"eV_higher": 0.38, "net_spin_moment_mu_B": 0, "new_bonds_angstrom": {"Zr42–Cl286": 2.63, "Hf49–Cl286": 2.59, "Al153–O255": 2.08, "Al157–Cl286": 2.53, "Al158–O238": 2.14, "Al161–O262": 1.81, "Al161–Cl286": 2.6, "Al179–O214": 2.03, "Al180–Cl286": 2.5, "Al185–O230": 1.94}, "broken_bonds_angstrom": {"Hf50–O140": 2.84, "Al151–O230": 2.4, "Al161–O211": 3.74, "Al204–O214": 2.82}}]}, "charge 0": {"r²SCAN": [{"eV_higher": 0.03, "net_spin_moment_mu_B": 1, "new_bonds_angstrom": {"Zr42–Cl286": 2.53, "Hf49–O95": 2.8, "Hf49–Cl286": 2.52, "Al153–O255": 2.17, "Al155–O265": 2.01, "Al161–Cl286": 2.38, "Al180–Cl286": 2.36}, "broken_bonds_angstrom": {"Hf49–O265": 3.5}}]}, "charge −1": {"HSE06": [{"eV_higher": 0.04, "net_spin_moment_mu_B": 0, "new_bonds_angstrom": {"Zr42–Cl286": 2.55, "Zr45–O125": 2.56, "Hf49–Cl286": 2.56, "Al153–O255": 2.23, "Al155–O265": 2.01, "Al161–Cl286": 2.39, "Al180–Cl286": 2.38}, "broken_bonds_angstrom": {"Hf49–O265": 3.74}}], "r²SCAN": [{"eV_higher": 0.16, "net_spin_moment_mu_B": 0, "new_bonds_angstrom": {"Zr31–O130": 2.59, "Zr42–Cl286": 2.52, "Hf46–O94": 2.64, "Hf49–Cl286": 2.59, "Al157–Cl286": 2.57, "Al161–Cl286": 2.41, "Al180–Cl286": 2.38}}]}, "charge −2": {"r²SCAN": [{"eV_higher": 0.31, "net_spin_moment_mu_B": 1, "new_bonds_angstrom": {"Zr42–Cl286": 2.47, "Hf49–Cl286": 2.54, "Al157–Cl286": 2.53, "Al161–Cl286": 2.38, "Al180–Cl286": 2.39}}]}}, "charges_tried_and_not_held_with_the_passivant": {"r²SCAN": {"+3": "a hole lay in the stack's own filled states, wholly or in part", "−3": "an electron lay in the stack's own empty states, wholly or in part"}}, "run_times": ["r²SCAN relaxation in our DFT code, 15 runs (284 to 285 atoms): 88 to 723 s each on 16 vCPUs (AMD EPYC).", "search of the defect's forms with the learned potential PET-MAD, 4 runs (284 to 285 atoms): 256 to 492 s each on 16 vCPUs (AMD EPYC, Intel Xeon).", "r²SCAN single point with a search for lower states in our DFT code, 6 runs (284 to 285 atoms): 318 to 1,450 s each on 16 vCPUs (AMD EPYC).", "r²SCAN rough single points on the proposed forms in our DFT code, 6 runs (284 to 285 atoms): 127 to 234 s each on 16 vCPUs (AMD EPYC, AMD EPYC 9755, Intel Xeon 6975P-C).", "relaxations with a learned potential, and not DFT, 18 runs (284 to 285 atoms): 6 to 18 s each on one shared H100.", "HSE06 relaxation in our DFT code, 5 runs (284 to 285 atoms): 541 to 881 s each on 16 vCPUs (AMD EPYC).", "HSE06 single point with a search for lower states in our DFT code, 5 runs (284 to 285 atoms): 48 to 193 s each on one H200.", "HSE06 relaxation in our DFT code, 2 runs (284 atoms): 29 to 34 s each on one H200.", "HSE06 single point with a search for lower states in our DFT code, 8 runs (284 to 285 atoms): 54 to 75 s each on one H100.", "HISS single point with a search for lower states in our DFT code, 6 runs (284 to 285 atoms): 72 to 125 s each on one H200.", "TASK single point with a search for lower states in our DFT code, 6 runs (284 to 285 atoms): 287 to 2,420 s each on 16 vCPUs (AMD EPYC).", "r²SCAN relaxation in our DFT code, 24 runs (285 atoms): 13 to 48 s each on one H100.", "r²SCAN single point with a search for lower states in our DFT code, 6 runs (285 atoms): 18 to 30 s each on one H100.", "HSE06 relaxation in our DFT code, 10 runs (285 atoms): 21 to 47 s each on one H100.", "HISS single point with a search for lower states in our DFT code, 7 runs (285 atoms): 73 to 123 s each on one H100.", "TASK single point with a search for lower states in our DFT code, 7 runs (285 atoms): 17 to 32 s each on one H100."]}